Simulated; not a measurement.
{"formula": "VOF", "space_group": "C2", "property": "relaxed structure and formation energy", "method": {"name": "r²SCAN+U (U = 1 eV on V)", "program": "dft", "known_error": "On oxides and halides with a U in our tests, it missed measured formation enthalpies by 0.03 eV per atom and volumes by 1% on average. Its competing phases and elements may have used any of our builds. Put on one zero, their energies agreed within 0.13 meV per atom in nine of ten, but about one magnetic run in fifty ended in another state."}, "notes": ["A learned potential took the relaxation's first steps, and DFT finished it. No distortion of lower symmetry was looked for, except any that an order of spins or orbitals brings, so the crystal may be unstable against one.", "The hull is built from a list of measured and predicted phases of these elements, in the same method. Most of those were relaxed by a learned potential and then loosely by DFT, which in a few left the potential's cell as it was.", "The energies of the metals with a U, and of O₂, F₂ and Cl₂, each have a shift that is fitted to measured formation enthalpies.", "In our tests on fluorides of Cr and Co, the method favoured the metal's higher valence by about 0.2 eV per metal atom, which bears on the energy above the hull.", "A label such as V1 counts that element's sites, in the structure's order.", "The formation energy is relative to V's fitted energy, O₂'s fitted energy and F₂'s fitted energy.", "In our tests on oxides, the gap in r²SCAN with a U missed measured ones by 0.5 eV on average, and was about as often too wide as too narrow.", "r²SCAN+U can choose the wrong magnetic order, or give one to a crystal that really has none."], "caution": "Some of these results are doubtful; see the notes after them.", "values": {"formation_energy_eV_per_atom": -2.84, "energy_above_hull_meV_per_atom": 7, "band_gap_eV": 0.81, "gap_is_direct": true, "least_direct_gap_eV": 0.81, "density_g_per_cm3": 4.33, "volume_Å3_per_atom": 10.99, "magnetic_order": "ferromagnetic", "kind_of_order_is_decided_in_this_method": true, "net_moment_μB_per_formula_unit": 2.0, "dimensions_of_bonding": 3, "is_polar": true, "nearest_neighbours_Å": {"V–O": 1.86, "V–F": 2.06}, "neighbours": {"V1, V2, V3, V4 and V5": "3 O at 1.86 to 1.97 Å and 3 F at 2.06 to 2.12 Å [VO₃F₃ octahedron, uneven bonds, angles 79 to 105°]", "O1, O2, O3, O4 and O5": "3 V at 1.86 to 1.97 Å", "F1, F3, F4 and F5": "3 V at 2.06 to 2.11 Å", "F2": "3 V (2 at 2.10 and 1 at 2.12 Å)"}, "shortest_distances_of_other_pairs_Å": {"V–V": 3.08}, "lowest_mixture_of_other_formulas": [{"formula": "V2O3", "space_group": "C2/c", "share_of_atoms": 0.556, "formation_energy_eV_per_atom": -2.517, "structure_is_from": "the Materials Project"}, {"formula": "VF3", "space_group": "R-3c", "share_of_atoms": 0.444, "formation_energy_eV_per_atom": -3.192}], "energy_above_that_mixture_meV_per_atom": -23}, "measured": ["Measured on VOF (rutile, P42/mnm): density 4.46 g/cm³ (directly observed density)."], "structure": {"cell": {"a": 6.538, "b": 6.564, "c": 12.294, "beta": 90.05}, "sites": [["V", "2a", 0, 0, 0], ["V", "2b", 0, 0.0611, 0.5], ["V", "4c", 0.0009, 0.061, 0.2492], ["V", "4c", 0.03, 0.5223, 0.6254], ["V", "4c", 0.0303, 0.5311, 0.1247], ["O", "2a", 0, 0.7124, 0], ["O", "2b", 0, 0.3448, 0.5], ["O", "4c", 0.0014, 0.3474, 0.2492], ["O", "4c", 0.1818, 0.0298, 0.8755], ["O", "4c", 0.185, 0.0367, 0.3745], ["F", "2a", 0, 0.3212, 0], ["F", "2b", 0, 0.7381, 0.5], ["F", "4c", 0.0017, 0.74, 0.2499], ["F", "4c", 0.2098, 0.0291, 0.1249], ["F", "4c", 0.211, 0.0527, 0.6254]], "relaxed_in": "r²SCAN+U (U = 1 eV on V)", "before_relaxation": {"source": "a calculated one from the Alexandria database", "space_group": "C2", "cell": {"a": 6.665, "b": 6.691, "c": 12.505, "beta": 90.02}, "sites": [["V", "2a", 0, 0, 0], ["V", "2b", 0, 0.0615, 0.5], ["V", "4c", 0.0004, 0.0611, 0.2491], ["V", "4c", 0.0297, 0.5243, 0.6252], ["V", "4c", 0.0297, 0.5306, 0.1248], ["O", "2a", 0, 0.7111, 0], ["O", "2b", 0, 0.3469, 0.5], ["O", "4c", 0.0011, 0.3482, 0.2487], ["O", "4c", 0.1809, 0.0295, 0.8754], ["O", "4c", 0.1836, 0.0391, 0.3746], ["F", "2a", 0, 0.3209, 0], ["F", "2b", 0, 0.7407, 0.5], ["F", "4c", 0.0017, 0.74, 0.2506], ["F", "4c", 0.2097, 0.0293, 0.1249], ["F", "4c", 0.2111, 0.0528, 0.6252]]}}, "notes_on_the_results": {"notes": ["Through its 3 O and 3 F, each V shares edges with 2 V, and corners with 8 V (V–O/F–V 126 to 133°).", "The crystal lies 7 meV per atom above another structure of this formula, one from our own calculations in space group Pmn2_1. That structure has a formation energy of −2.847 eV per atom and 11.0 Å³ per atom, and is listed with 6 atoms in its primitive cell. On its own mesh of k-points, that structure's gap is 0.7 eV in r²SCAN+U (a full calculation may find another magnetic order, and a gap that differs by about 1 eV).", "Occupations of the d shells' natural orbitals, out of 1 for each spin, with U = 1 eV on V: V1, majority 0.98 × 2, 0.31, 0.19, 0.17 and minority 0.22, 0.14, 0.12, 0.06 × 2; V2, majority 0.98, 0.97, 0.30, 0.25, 0.17 and minority 0.21, 0.14, 0.10, 0.06, 0.05; V3, majority 0.98 × 2, 0.31, 0.20, 0.17 and minority 0.22, 0.14, 0.11, 0.06 × 2; V4, majority 0.98, 0.95, 0.27, 0.23, 0.17 and minority 0.20, 0.18, 0.10, 0.08, 0.06. Other sites are left out.", "The electrons with a U may settle in several states, and this is the lowest that a search found in this cell.", "The band gap is direct, at Γ. Both edges of the gap belong to the majority spin."]}, "run_times": {"relaxation_and_ground_state": ["The learned potential PET-OMat, first guess at the structure, which DFT may not use (24 atoms): 11 s on 4 vCPUs (AMD EPYC).", "r²SCAN+U single point, 5 runs (24 atoms): from 17 s (18 k-points, spin-polarised, light settings) to 44 s (32 k-points, spin-polarised) on 4 vCPUs (AMD EPYC), summing to 2.6 min.", "r²SCAN+U single point, 38 runs (spin-polarised): from 12 s (24 atoms, 50 k-points, light settings) to 35 s (24 atoms, 144 k-points) on 16 vCPUs (AMD EPYC), summing to 13 min.", "r²SCAN+U search for the lowest filling of the orbitals, 2 runs (24 atoms, spin-polarised, light settings): 38 s (16 k-points) and 82 s (9 k-points) on 4 vCPUs (AMD EPYC).", "r²SCAN+U relaxation, 2 runs (24 atoms, spin-polarised): 59 s (144 k-points, 4 steps) and 62 s (72 k-points, 7 steps) on 16 vCPUs (AMD EPYC).", "r²SCAN+U single point with band energies, 2 runs (24 atoms, 144 k-points, spin-polarised): 28 s (bands at 6 k-points) and 68 s (bands at 133 k-points) on 16 vCPUs (AMD EPYC).", "Together these used 4.7 vCPU-hours."]}}